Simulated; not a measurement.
{"formula": "MoP3O9", "space_group": "Cc", "property": "a calculation that gave no result", "of": {"calculation": "magnetocrystalline anisotropy", "settings": {"functional": "r2SCAN", "self-consistent": false}}, "method": {"name": "magnetocrystalline anisotropy, for the crystal as relaxed in r²SCAN+U (U = 2.7 eV on Mo)", "program": "dft"}, "notes": ["The remaining notes are on the crystal's structure and ground state.", "The gap in r²SCAN+U may be too narrow, but a U on Mo or W can also open a gap in a crystal that is really a metal.", "r²SCAN+U can choose the wrong magnetic order, or give one to a crystal that really has none."], "caution": "The crystal's structure or ground state is in some doubt; see the notes after the results.", "structure": {"cell": {"a": 13.539, "b": 19.635, "c": 9.664, "beta": 127.17}, "sites": [["Mo", "4a", 0, 0.0785, 0], ["Mo", "4a", 0.0027, 0.4108, 0.0023], ["Mo", "4a", 0.4809, 0.2563, 0.9654], ["P", "4a", 0.1342, 0.195, 0.3069], ["P", "4a", 0.1359, 0.1362, 0.8156], ["P", "4a", 0.1475, 0.4734, 0.8365], ["P", "4a", 0.2237, 0.3587, 0.7058], ["P", "4a", 0.253, 0.3096, 0.2576], ["P", "4a", 0.2663, 0.0241, 0.7766], ["P", "4a", 0.3445, 0.1376, 0.6524], ["P", "4a", 0.3482, 0.1979, 0.1508], ["P", "4a", 0.3573, 0.4687, 0.6729], ["O", "4a", 0.0244, 0.2134, 0.2991], ["O", "4a", 0.0384, 0.107, 0.8247], ["O", "4a", 0.0501, 0.465, 0.8616], ["O", "4a", 0.0949, 0.1678, 0.649], ["O", "4a", 0.1073, 0.1637, 0.1469], ["O", "4a", 0.1291, 0.3125, 0.5661], ["O", "4a", 0.1331, 0.469, 0.2258], ["O", "4a", 0.1352, 0.3314, 0.0902], ["O", "4a", 0.1518, 0.0089, 0.1276], ["O", "4a", 0.1569, 0.4037, 0.7632], ["O", "4a", 0.2173, 0.1438, 0.4636], ["O", "4a", 0.2164, 0.1903, 0.9672], ["O", "4a", 0.2253, 0.258, 0.3593], ["O", "4a", 0.2375, 0.0799, 0.8673], ["O", "4a", 0.2571, 0.41, 0.6109], ["O", "4a", 0.2802, 0.4769, 0.0212], ["O", "4a", 0.3283, 0.0642, 0.7041], ["O", "4a", 0.3313, 0.2677, 0.2154], ["O", "4a", 0.338, 0.3298, 0.8652], ["O", "4a", 0.3379, 0.3622, 0.3852], ["O", "4a", 0.35, 0.1893, 0.7696], ["O", "4a", 0.3646, 0.0179, 0.4255], ["O", "4a", 0.3682, 0.1419, 0.2689], ["O", "4a", 0.3888, 0.497, 0.8382], ["O", "4a", 0.4468, 0.2097, 0.1295], ["O", "4a", 0.4503, 0.1369, 0.6436], ["O", "4a", 0.4641, 0.4453, 0.6781]], "relaxed_in": "r²SCAN+U (U = 2.7 eV on Mo)", "starting_structure": "a measured one from the Crystallography Open Database"}, "ground_state": {"method": "r²SCAN+U", "program": "dft", "energy_above_hull_meV_per_atom": 0, "magnetic_order": "ferrimagnetic", "kind_of_order_is_decided_in_this_method": false}, "notes_on_the_results": {"notes": ["The anisotropy is not settled, since second variation couldn't be solved, and self-consistent runs alone aren't made for an order of so low a symmetry. The finest k-mesh has 12 points, with a smearing of 0.05 eV.", "The remaining notes are on the crystal's structure and ground state.", "The magnetic order is undecided, since the lowest states are too close to rank with confidence. Its opposed Mo moments are equal, as in an antiferromagnet, and it counts as ferrimagnetic only because no symmetry relates their sites."]}, "run_times": {"this_calculation": ["r²SCAN single point with force-theorem magnetic anisotropy, stopped by an error (78 atoms, 12 k-points, spin-polarised): 12 min on 16 vCPUs (AMD EPYC).", "r²SCAN single point (78 atoms, 12 k-points, spin-polarised): 2.6 min on 16 vCPUs (AMD EPYC).", "pymatgen, Ewald sums of magnetic dipoles: 1 s on 4 vCPUs (AMD EPYC).", "Together these used 4.0 vCPU-hours."]}}